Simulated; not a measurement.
{"formula": "Cr9Ru4", "space_group": "R-3m", "property": "Bader charges", "method": {"name": "r²SCAN, with Bader's analysis of the density", "program": "our DFT code", "known_error": "In our tests on over 100 crystals, our DFT code's and VASP's mean charges of an element differed by 0.01 e in the median, and by about 0.3 e at most, in perchlorates, where our DFT code's match a calculation with all the electrons."}, "notes": ["Sites are numbered by element in the order of the structure's list, and are given only where an element's atoms differ by 0.05 e or more.", "A Bader charge is not an oxidation state: in a salt it's usually smaller, and in an alloy it also counts how the atoms share the space.", "Our own script averages the atoms' charges, and gives any maximum of the density on a bond between two like atoms of a non-metal or metalloid to those atoms.", "Electrons between the atoms, as in an electride, count as an atom's unless the density has a maximum there.", "The remaining notes are on the crystal's structure and ground state.", "r²SCAN puts the magnetic metals Cr, Fe and Co too low in energy beside many of their compounds, so one that has been made can seem unstable, most of all where that element is among its competing phases.", "r²SCAN can give a metal moments that are too large, or that the real one lacks, and can choose the wrong order."], "caution": "The crystal's structure or ground state is in some doubt; see the notes after the results.", "structure": {"cell": {"a": 4.662, "c": 25.582}, "sites": [["Cr", "3a", 0, 0, 0], ["Cr", "6c", 0, 0, 0.4572], ["Cr", "18h", 0.1656, 0.8344, 0.7425], ["Ru", "6c", 0, 0, 0.1676], ["Ru", "6c", 0, 0, 0.3518]], "relaxed_in": "r²SCAN", "starting_structure": "a calculated one from the Open Quantum Materials Database"}, "values": {"mean_charges_e": {"Cr": 0.3, "Ru": -0.67}, "charges_of_unlike_sites_e": {"Cr1": 0.3, "Cr2": 0.48, "Cr3": 0.24}, "mean_basin_volumes_Å3": {"Cr": 10.5, "Ru": 16.5}}, "ground_state": {"method": "r²SCAN", "program": "our DFT code", "energy_above_hull_meV_per_atom": 278, "magnetic_order": "antiferromagnetic"}, "notes_on_the_results": {"notes": ["The remaining notes are on the crystal's structure and ground state.", "In its magnetic order, a distortion shifts atoms by up to 0.02 Å, which is averaged out in the structure that is given."]}, "run_times": {"this_property": ["Our DFT code, r²SCAN single point with Bader charges (13 atoms, 578 k-points, spin-polarised): 2.8 min on 16 vCPUs (AMD EPYC)."]}}